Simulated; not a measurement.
{"formula": "K3ScV2O8", "space_group": "P-3m1", "property": "phonon spectrum", "method": {"name": "harmonic phonons by finite displacements in r²SCAN", "program": "Our DFT code for the forces and phonopy 4.13 for the interpolation, with our own scripts for the force constants and sums", "known_error": "In our tests of r²SCAN, 11 of 136 crystals with a measured structure had an imaginary mode, and in 7 crystals whose lowest mode was at 20i to 73i cm⁻¹, VASP's lay within 9 cm⁻¹ of it."}, "notes": ["The force constants are from frozen waves at 4 distinct wavevectors, on a superlattice that is at least 11 Å across.", "The LO–TO splitting is from Born charges and ε∞ found by perturbation theory in our DFT code with r²SCAN.", "The optical frequencies at Γ are without the shift of the longitudinal modes.", "The zone's boundary is listed only where a wave doubles the cell.", "The dispersion's lines are in the reciprocal axes of the conventional cell, and run from Γ up to the wave that doubles the primitive cell. A point with * is interpolated, which is least sure for the lowest branches, and can make a real mode imaginary. At ζ = 0 the longitudinal modes have their shift for that direction.", "A negative frequency is an imaginary one.", "The remaining notes are on the crystal's structure and ground state.", "In a chromate or an alkali metal's vanadate, the gap in r²SCAN can be too wide, as four were by 15 to 23% in our tests."], "caution": "Some of these results are doubtful; see the notes after them.", "structure": {"cell": {"a": 5.755, "c": 7.422}, "sites": [["K", "1a", 0, 0, 0], ["K", "2d", "1/3", "2/3", 0.317], ["Sc", "1b", 0, 0, 0.5], ["V", "2d", "1/3", "2/3", 0.7502], ["O", "2d", "1/3", "2/3", 0.9718], ["O", "6i", 0.1704, 0.8296, 0.6681]], "relaxed_in": "r²SCAN", "starting_structure": "a measured one from the Crystallography Open Database"}, "values": {"has_imaginary_modes": true, "most_imaginary_frequency_cm-1": -37, "most_imaginary_at": "A", "highest_frequency_cm-1": 1011, "optical_frequencies_at_gamma_cm-1": [50, 50, 56, 56, 118, 118, 119, 121, 129, 141, 141, 158, 158, 170, 171, 173, 173, 228, 263, 263, 313, 320, 320, 351, 351, 386, 386, 387, 388, 388, 390, 745, 745, 754, 754, 838, 911, 951, 969], "highest_longitudinal_frequency_at_gamma_cm-1": 1011, "frequencies_at_zone_boundary_cm-1": {"A": [-37, -37, 41, 41, 77, 77, 96, 117, 117, 121, 128, 151, 151, 158, 159, 159, 161, 163, 163, 171, 222, 267, 267, 318, 318, 318, 351, 351, 379, 379, 382, 395, 395, 429, 744, 744, 755, 755, 893, 910, 971, 1011], "M": [26, 50, 64, 76, 106, 108, 109, 113, 115, 122, 140, 148, 151, 151, 162, 170, 187, 198, 198, 212, 233, 248, 263, 296, 298, 324, 329, 345, 367, 372, 383, 387, 413, 419, 750, 757, 777, 849, 864, 941, 947, 952], "L": [41, 63, 70, 87, 93, 113, 114, 131, 133, 135, 140, 143, 144, 164, 166, 170, 177, 187, 189, 210, 232, 250, 260, 292, 300, 323, 328, 352, 371, 376, 376, 384, 388, 416, 750, 757, 783, 845, 854, 927, 959, 965]}, "dispersion_cm-1": {"(ζ, 0, 0)": {"ζ = 0": [0, 0, 0, 50, 56, 56, 59, 118, 118, 119, 121, 129, 141, 141, 158, 170, 170, 171, 173, 173, 228, 263, 301, 313, 320, 351, 351, 374, 386, 386, 387, 388, 390, 402, 745, 745, 754, 838, 906, 911, 951, 969], "ζ = 1/4*": [35, 47, 59, 64, 72, 91, 103, 112, 116, 128, 135, 139, 146, 146, 154, 162, 168, 178, 188, 197, 210, 266, 291, 308, 311, 339, 344, 356, 370, 376, 386, 389, 397, 418, 747, 756, 762, 842, 880, 932, 948, 962], "ζ = 1/2": [26, 50, 64, 76, 106, 108, 109, 113, 115, 122, 140, 148, 151, 151, 162, 170, 187, 198, 198, 212, 233, 248, 263, 296, 298, 324, 329, 345, 367, 372, 383, 387, 413, 419, 750, 757, 777, 849, 864, 941, 947, 952]}, "(ζ, ζ, 0)": {"ζ = 0": [0, 0, 0, 50, 56, 56, 59, 118, 118, 119, 121, 129, 141, 141, 158, 170, 170, 171, 173, 173, 228, 263, 301, 313, 320, 351, 351, 374, 386, 386, 387, 388, 390, 402, 745, 745, 754, 838, 906, 911, 951, 969], "ζ = 1/3*": [-27, 51, 51, 107, 107, 111, 113, 113, 127, 138, 143, 143, 159, 167, 167, 174, 184, 184, 193, 209, 209, 249, 289, 289, 311, 325, 325, 339, 366, 366, 366, 404, 404, 417, 759, 759, 776, 855, 855, 940, 948, 948], "ζ = 1/2": [26, 50, 64, 76, 106, 108, 109, 113, 115, 122, 140, 148, 151, 151, 162, 170, 187, 198, 198, 212, 233, 248, 263, 296, 298, 324, 329, 345, 367, 372, 383, 387, 413, 419, 750, 757, 777, 849, 864, 941, 947, 952]}, "(0, 0, ζ)": {"ζ = 0": [0, 0, 0, 50, 50, 56, 56, 118, 118, 121, 129, 131, 141, 141, 158, 158, 171, 173, 173, 184, 228, 263, 263, 320, 320, 335, 351, 351, 386, 386, 387, 388, 388, 427, 745, 745, 754, 754, 891, 911, 969, 1011], "ζ = 1/4*": [-14, -14, 27, 27, 60, 74, 74, 116, 116, 121, 131, 143, 145, 145, 159, 159, 169, 169, 171, 174, 225, 265, 265, 319, 319, 327, 351, 351, 381, 381, 385, 393, 393, 428, 745, 745, 755, 755, 892, 910, 970, 1011], "ζ = 1/2": [-37, -37, 41, 41, 77, 77, 96, 117, 117, 121, 128, 151, 151, 158, 159, 159, 161, 163, 163, 171, 222, 267, 267, 318, 318, 318, 351, 351, 379, 379, 382, 395, 395, 429, 744, 744, 755, 755, 893, 910, 971, 1011]}}, "density_of_states": {"bin_width_cm-1": 100, "percent_of_modes": [11, 35, 10, 21, 3, 0, 0, 7, 4, 7, 0], "percent_imaginary": 0.2}, "mean_frequency_cm-1": null, "zero_point_energy_meV_per_atom": null, "vibrational_entropy_J_per_K_mol_atoms": null, "isochoric_heat_capacity_J_per_K_mol_atoms": null}, "ground_state": {"method": "r²SCAN", "program": "our DFT code", "energy_above_hull_meV_per_atom": 0, "magnetic_order": "none"}, "notes_on_the_results": {"notes": ["There are imaginary modes at 1 of the 4 wavevectors that were calculated. The lowest calculated mode is 37i cm⁻¹ at A. It has 62% of its kinetic energy on O and 35% on K. K moves furthest. So the crystal would distort at 0 K, unless zero-point motion prevents it. Heat can make such a structure stable, which harmonic phonons can't show.", "The sums over the modes don't count as values, since they need every mode to be real. With every imaginary mode, which is 0.2% of all, taken as a real one of the same size, the sums over the zone give a mean frequency of 335 cm⁻¹, a zero-point energy of 62.4 meV per atom, and at 298 K an entropy of 24.7 and a heat capacity of 19.5 J/(K·mol of atoms). The lowest gap in the spectrum runs from 233 to 248 cm⁻¹."]}, "run_times": {"this_property": ["Our DFT code, r²SCAN single point, 15 runs (14 atoms, 4×4×4 k-mesh): 8 to 25 s each on 4 vCPUs (AMD EPYC), summing to 5.0 min.", "Our DFT code, r²SCAN single point, 34 runs (28 atoms, 32 k-points): 12 to 32 s each on 16 vCPUs (AMD EPYC), summing to 8.9 min.", "Our DFT code, r²SCAN DFPT permittivity and Born charges with their ground state (14 atoms, 48 k-points, further k-points of its own for the field's response): 20 s on 16 vCPUs (AMD EPYC).", "phonopy, phonon spectrum and thermal properties from given force constants (14 atoms): 4 s on 4 vCPUs (AMD EPYC).", "phonopy, phonon density of states from given force constants (14 atoms): 3 s on 4 vCPUs (AMD EPYC).", "phonopy, phonon dispersion from given force constants (14 atoms): 1 s on 4 vCPUs (AMD EPYC).", "Together these used 2.8 vCPU-hours."]}}